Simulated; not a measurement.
{"material": "HfO2 with B on 6.25% of the cation sites and compensating vacancies on 1.56% of the O sites, stress-free", "series": ["HfO2 with 2 X on cation sites and 1 anion vacancy, in a cell of 32 formula units, stress-free: the element X changes", "Fluorite oxides with 2 B on cation sites and 1 anion vacancy, in a cell of 32 formula units, stress-free: the host changes", "HfO2 with 2n B on cation sites and n anion vacancies, in a cell of 32 formula units, stress-free: the number n changes"], "method": "Plane-wave PAW DFT in our DFT code, with static nuclei, in a neutral periodic cell of 32 formula units, Hf30B2O63. Structures were searched with the learned potential PET-MAD, which also proposed the steps, and relaxed on r²SCAN+rVV10's forces at the k-point (¼, ¼, ¼). Values in r²SCAN, PBEsol and LDA are each relaxed again in that functional, on its own lattice, and HSE06's are single points on the r²SCAN+rVV10 structures. Energies, gaps and charges are taken on four k-points that include Γ, after a search for lower electronic states, which also tries spin in the main method, and in the others if the gap is narrow. A gap is between the last filled and the first empty level there, a defect's included. The smooth cutoff is centred at 570 eV, or 510 eV in HSE06. The cell's edges are free and its angles held, but for the monoclinic phase's own. The polar phase's long axis is a, its polar and spacer layers alternate along b, and its polar axis is c. Space groups are those of the pure oxides. Each phase was tested for a plateau by relaxing its atoms further, towards 0.001 eV/Å, and then its cell if they moved, and any fall of over 0.5 meV per formula unit was kept. The cations are in one fixed quasi-random arrangement. Coordinations are Hoppe's effective ones, with their weighted bond lengths. PET-MAD tried each compensating vacancy or guest anion on each site in turn, separately in each stress-free phase. The search for the tetragonal phase leans against forms in which Hf and Zr lose their eighth bond, and of two searches for a sevenfold phase, one that keeps it whole is preferred to one that half collapses. Two cells' levels are lined up by the mean electrostatic potential at their O atoms. There is no vibrational, surface or interface energy.", "known_errors": ["The checks against measurements give mean differences, for r²SCAN+rVV10 unless another method is named. Our marks were set beforehand. A value's is in brackets, and changes between compositions or stresses have to be within 50% of their size, with 80% going the right way.", "The polar phase's lattice constants, against measured ones of HfO2 with Ce, Y or Zr and of ZrO2: 0.6% off on 16 values (mark 1%). This met our marks.", "The HSE06 gap, against a film of Hf0.5Zr0.5O2: 6% too high on 1 value (mark 10%). This met our marks.", "The tetragonal phase's energy over the monoclinic's at 0 K, against the heats of that change in hot HfO2 and ZrO2: 28% too high on 2 values (mark 30%); the change is 98% off. This missed our marks.", "Whether the dopants with which one lab found a high remanent polarisation (Y, La, Sr, Ba, Nd, Sm and Er) favour polar over monoclinic HfO2, at 6.25%, more than those with a low one (Al, Ga, In, Mg, Co and Ni): 42 of 42 pairs go the right way. This met our marks. The order within either group wasn't tested.", "Which way HfO2's phases move with more Y, Sr, Ba, Mg or Ce, against experiment: 5 of 6 go the right way. This met our marks. The wrong one is Mg's.", "Other dopants weren't checked, nor the effects of vacancies or strain.", "VASP's r²SCAN+rVV10 differs by 6% on 23 energies (of 36 meV per formula unit on average).", "In undoped crystals, on 33 energies (of 47 meV per formula unit on average), the differences from the RPA are 6% for r²SCAN+rVV10, 33% for r²SCAN, 13% for PBEsol, 35% for LDA and 50% for HSE06.", "A doped cell's stress-free phases are searched twice, the second time harder. So a lower form may remain.", "Another quasi-random arrangement of the dopants changed 84 energies between phases by 24% on average, and 28 meV per formula unit at most."], "doubts": ["Some of these results are doubtful; see the notes after them."], "energy_over_the_polar_phase_meV_per_formula_unit": {"monoclinic (P2₁/c)": {"r²SCAN+rVV10": -43.8, "r²SCAN": -60.0, "PBEsol": -60.2, "LDA": -50.5, "HSE06": -69.7, "methods_agree_on_the_sign": "yes"}, "antipolar orthorhombic (Pbca)": {"r²SCAN+rVV10": -3.4, "r²SCAN": 0.1, "PBEsol": -0.4, "LDA": -1.5, "HSE06": 3.4, "methods_agree_on_the_sign": "no"}, "tetragonal (P4₂/nmc)": {"r²SCAN+rVV10": 16.1, "r²SCAN": 17.8, "PBEsol": 15.1, "LDA": 10.6, "HSE06": 18.1, "methods_agree_on_the_sign": "yes"}, "non-polar orthorhombic (Pbcn)": {"r²SCAN+rVV10": 104.9, "r²SCAN": 65.5, "PBEsol": 99.6, "HSE06": 48.8, "methods_agree_on_the_sign": "yes among these, but there is no value in LDA"}}, "lowest_of_these": {"r²SCAN+rVV10": "monoclinic", "r²SCAN": "monoclinic", "PBEsol": "monoclinic", "LDA": "monoclinic", "HSE06": "monoclinic"}, "r²SCAN+rVV10_over_the_polar_phase_in_two_other_quasi_random_arrangements_searched_once_meV_per_formula_unit": [{"monoclinic": -58.7, "antipolar": -22.2, "tetragonal": 29.0, "Pbcn": 45.8}, {"monoclinic": -50.3, "antipolar": -19.5, "tetragonal": 7.6, "Pbcn": 98.0}], "changes": {"from": "HfO2, stress-free", "the monoclinic (P2₁/c) phase's energy over the polar phase's, in meV per formula unit": {"r²SCAN+rVV10": 0.4, "r²SCAN": 1.7, "PBEsol": 0.6, "LDA": -0.9, "HSE06": -0.4, "methods_agree_on_the_sign": "too close to tell"}, "the antipolar orthorhombic (Pbca) phase's energy over the polar phase's, in meV per formula unit": {"r²SCAN+rVV10": 16.4, "r²SCAN": 16.1, "PBEsol": 16.3, "LDA": 17.1, "HSE06": 16.8, "methods_agree_on_the_sign": "yes"}, "the tetragonal (P4₂/nmc) phase's energy over the polar phase's, in meV per formula unit": {"r²SCAN+rVV10": -65.2, "r²SCAN": -64.9, "PBEsol": -60.2, "LDA": -57.7, "HSE06": -59.1, "methods_agree_on_the_sign": "yes"}, "the non-polar orthorhombic (Pbcn) phase's energy over the polar phase's, in meV per formula unit": {"r²SCAN+rVV10": 39.0, "r²SCAN": 45.1, "PBEsol": 37.0, "HSE06": 52.9, "methods_agree_on_the_sign": "yes among these, but there is no value in LDA"}, "the polar phase's gap, in eV": {"r²SCAN+rVV10": -0.59, "r²SCAN": -0.51, "PBEsol": -0.42, "LDA": -0.47, "HSE06": -0.55, "methods_agree_on_the_sign": "yes"}, "the polar phase's last filled and first empty levels, in eV": {"HSE06": [0.14, -0.41]}}, "phases": {"polar orthorhombic (Pca2₁)": {"search": "PET-MAD relaxed 91 starts, of which 91 kept this phase, and r²SCAN+rVV10 refined 9.", "r²SCAN+rVV10": {"a_b_c_A": [5.219, 5.047, 5.024], "volume_per_cation_site_A3": 33.09, "by_element": {"B": {"coordination": 3.0, "bond_A": 1.389, "bader_charge_e": 2.42}, "Hf": {"coordination": 6.6, "bond_A": 2.125, "bader_charge_e": 2.73}, "O": {"coordination": 3.1, "bond_A": 2.052, "bader_charge_e": -1.38}}, "mean_anion_shifts_from_fluorite_A": {"tetragonal_along_a": 0.344, "polar_along_c": 0.245, "antipolar_along_c": 0.271}, "rms_shift_from_the_pure_phase_A": 0.23}, "r²SCAN": {"a_b_c_A": [5.237, 5.06, 5.039]}, "PBEsol": {"a_b_c_A": [5.216, 5.048, 5.024]}, "LDA": {"a_b_c_A": [5.167, 5.006, 4.981]}, "gap_eV": {"r²SCAN+rVV10": 4.39, "r²SCAN": 4.47, "PBEsol": 3.96, "LDA": 3.9, "HSE06": 5.59}, "lowest_sites_found": [{"what": "anion vacancy", "bonded_sites": ["B", "Hf", "Hf", "Hf"], "nearest_dopant_A": 2.1}]}, "monoclinic (P2₁/c)": {"search": "PET-MAD relaxed 91 starts, of which 91 kept this phase, and r²SCAN+rVV10 refined 15.", "r²SCAN+rVV10": {"a_b_c_A": [5.302, 5.1, 5.133], "angles_deg": [90.0, 90.0, 99.3], "volume_per_cation_site_A3": 34.25, "by_element": {"B": {"coordination": 3.0, "bond_A": 1.384, "bader_charge_e": 2.43}, "Hf": {"coordination": 6.6, "bond_A": 2.122, "bader_charge_e": 2.72}, "O": {"coordination": 3.1, "bond_A": 2.05, "bader_charge_e": -1.37}}}, "r²SCAN": {"a_b_c_A": [5.318, 5.116, 5.142], "angles_deg": [90.0, 90.0, 99.3]}, "PBEsol": {"a_b_c_A": [5.3, 5.1, 5.136], "angles_deg": [90.0, 90.0, 99.5]}, "LDA": {"a_b_c_A": [5.252, 5.054, 5.097], "angles_deg": [90.0, 90.0, 99.5]}, "gap_eV": {"r²SCAN+rVV10": 4.45, "r²SCAN": 4.53, "PBEsol": 4.04, "LDA": 3.97, "HSE06": 5.66}, "last_filled_and_first_empty_levels'_shifts_from_the_polar_phase_eV": {"HSE06": [-0.08, -0.01]}, "lowest_sites_found": [{"what": "anion vacancy", "bonded_sites": ["B", "Hf", "Hf"], "nearest_dopant_A": 2.0}]}, "antipolar orthorhombic (Pbca)": {"search": "PET-MAD relaxed 91 starts, of which 91 kept this phase, and r²SCAN+rVV10 refined 17.", "r²SCAN+rVV10": {"a_b_c_A": [5.202, 5.024, 5.029], "volume_per_cation_site_A3": 32.86, "by_element": {"B": {"coordination": 3.0, "bond_A": 1.389, "bader_charge_e": 2.42}, "Hf": {"coordination": 6.7, "bond_A": 2.126, "bader_charge_e": 2.73}, "O": {"coordination": 3.1, "bond_A": 2.052, "bader_charge_e": -1.38}}}, "r²SCAN": {"a_b_c_A": [5.213, 5.04, 5.043]}, "PBEsol": {"a_b_c_A": [5.201, 5.025, 5.028]}, "LDA": {"a_b_c_A": [5.159, 4.981, 4.983]}, "gap_eV": {"r²SCAN+rVV10": 4.3, "r²SCAN": 4.39, "PBEsol": 3.81, "LDA": 3.72, "HSE06": 5.48}, "last_filled_and_first_empty_levels'_shifts_from_the_polar_phase_eV": {"HSE06": [0.02, -0.09]}, "lowest_sites_found": [{"what": "anion vacancy", "bonded_sites": ["B", "Hf", "Hf", "Hf"], "nearest_dopant_A": 2.2}]}, "tetragonal (P4₂/nmc)": {"search": "PET-MAD relaxed 131 starts, of which 105 kept this phase, and r²SCAN+rVV10 refined 7.", "r²SCAN+rVV10": {"a_b_c_A": [5.176, 5.043, 5.051], "volume_per_cation_site_A3": 32.96, "by_element": {"B": {"coordination": 3.0, "bond_A": 1.405, "bader_charge_e": 2.43}, "Hf": {"coordination": 6.4, "bond_A": 2.121, "bader_charge_e": 2.73}, "O": {"coordination": 3.1, "bond_A": 2.052, "bader_charge_e": -1.38}}, "rms_shift_from_the_pure_phase_A": 0.4, "share_of_Hf_and_Zr_with_eight_bonds_of_those_that_vacancies_allow": 0.3}, "r²SCAN": {"a_b_c_A": [5.197, 5.057, 5.063]}, "PBEsol": {"a_b_c_A": [5.17, 5.044, 5.052]}, "LDA": {"a_b_c_A": [5.113, 4.998, 5.01]}, "gap_eV": {"r²SCAN+rVV10": 4.67, "r²SCAN": 4.72, "PBEsol": 4.16, "LDA": 4.09, "HSE06": 5.87}, "last_filled_and_first_empty_levels'_shifts_from_the_polar_phase_eV": {"HSE06": [-0.13, 0.15]}, "lowest_sites_found": [{"what": "anion vacancy", "bonded_sites": ["B", "Hf", "Hf", "Hf"], "nearest_dopant_A": 2.1}]}, "non-polar orthorhombic (Pbcn)": {"search": "PET-MAD relaxed 163 starts, of which 69 kept this phase, and r²SCAN+rVV10 refined 5.", "r²SCAN+rVV10": {"a_b_c_A": [5.699, 4.893, 5.173], "volume_per_cation_site_A3": 36.06, "by_element": {"B": {"coordination": 3.0, "bond_A": 1.405, "bader_charge_e": 2.43}, "Hf": {"coordination": 5.6, "bond_A": 2.072, "bader_charge_e": 2.73}, "O": {"coordination": 2.7, "bond_A": 2.004, "bader_charge_e": -1.38}}}, "r²SCAN": {"a_b_c_A": [5.744, 4.889, 5.198]}, "PBEsol": {"a_b_c_A": [5.711, 4.892, 5.175]}, "gap_eV": {"r²SCAN+rVV10": 4.43, "r²SCAN": 4.58, "PBEsol": 4.16, "HSE06": 5.64}, "last_filled_and_first_empty_levels'_shifts_from_the_polar_phase_eV": {"HSE06": [-0.16, -0.11]}, "lowest_sites_found": [{"what": "anion vacancy", "bonded_sites": ["B", "Hf", "Hf"], "nearest_dopant_A": 2.0}]}}, "r²SCAN+rVV10_structure_of_the_polar_phase": {"cell_A": [[10.438, 0.0, 0.0], [0.0, 10.094, 0.0], [0.0, 0.0, 10.049]], "fractional_positions": {"B": "0.0549 0.9017 0.0091; 0.1967 0.4015 0.2593", "Hf": "0.0138 0.0188 0.4928; 0.9759 0.2381 0.2387; 0.9841 0.2468 0.7560; 0.0243 0.5233 0.0064; 0.0166 0.5138 0.4935; 0.9883 0.7449 0.2518; 0.9890 0.7444 0.7480; 0.2286 0.0236 0.2343; 0.2285 0.0205 0.7548; 0.2592 0.2478 0.9950; 0.2652 0.2425 0.4978; 0.2342 0.5103 0.7476; 0.2752 0.7356 0.0068; 0.2407 0.7710 0.5155; 0.5135 0.0167 0.9955; 0.5135 0.0098 0.4955; 0.4841 0.2502 0.2496; 0.4829 0.2444 0.7499; 0.5182 0.5158 0.9985; 0.5226 0.5019 0.5120; 0.4875 0.7595 0.2450; 0.4850 0.7465 0.7448; 0.7355 0.0187 0.2404; 0.7361 0.0192 0.7496; 0.7681 0.2468 0.9985; 0.7698 0.2481 0.4996; 0.7318 0.5155 0.2497; 0.7412 0.5162 0.7562; 0.7685 0.7537 0.0047; 0.7663 0.7524 0.5034", "O": "0.1328 0.1643 0.1256; 0.1136 0.1537 0.3704; 0.1339 0.1411 0.6184; 0.1316 0.1668 0.8622; 0.0812 0.4169 0.1904; 0.1893 0.4106 0.3982; 0.0759 0.4060 0.6624; 0.1860 0.4223 0.9297; 0.1243 0.6687 0.1185; 0.1133 0.6599 0.3881; 0.1318 0.6428 0.6308; 0.1218 0.6496 0.8723; 0.0617 0.9158 0.1469; 0.1708 0.9185 0.4031; 0.0829 0.8986 0.6552; 0.1701 0.9124 0.9376; 0.3815 0.1214 0.1216; 0.3628 0.1091 0.3719; 0.3808 0.1085 0.6233; 0.3675 0.1086 0.8738; 0.3019 0.3532 0.1946; 0.4339 0.3443 0.4318; 0.3208 0.3463 0.6727; 0.4325 0.3459 0.9306; 0.3976 0.6255 0.1244; 0.3774 0.6155 0.5979; 0.3727 0.6074 0.8657; 0.3202 0.8572 0.1703; 0.4161 0.8349 0.4266; 0.3177 0.8486 0.6880; 0.4329 0.8473 0.9233; 0.6272 0.1554 0.1212; 0.6142 0.1474 0.3717; 0.6313 0.1496 0.6208; 0.6126 0.1492 0.8722; 0.5641 0.4165 0.1778; 0.6845 0.4121 0.4282; 0.5705 0.4155 0.6884; 0.6860 0.4205 0.9315; 0.6406 0.6538 0.1260; 0.5921 0.6381 0.3741; 0.6381 0.6463 0.6263; 0.6189 0.6554 0.8753; 0.5684 0.9197 0.1720; 0.6722 0.9068 0.4206; 0.5691 0.9121 0.6722; 0.6877 0.9195 0.9291; 0.8695 0.1155 0.1237; 0.8654 0.1107 0.3723; 0.8853 0.1109 0.6220; 0.8554 0.1297 0.8626; 0.8214 0.3546 0.1753; 0.9337 0.3465 0.4228; 0.8191 0.3511 0.6742; 0.9368 0.3563 0.9280; 0.8858 0.6101 0.1305; 0.8593 0.6158 0.3776; 0.8889 0.6119 0.6256; 0.8715 0.6220 0.8785; 0.8170 0.8452 0.1829; 0.9270 0.8513 0.4285; 0.8228 0.8480 0.6834; 0.9516 0.8519 0.9409"}}, "notes_on_the_results": {"doubts": ["The cell that is listed as tetragonal is so only on average. It has distorted with the cell's own period, and only 30% of the Hf and Zr that could have eight bonds keep them. An undistorted tetragonal phase would lie higher.", "In LDA, the Pbcn phase relaxed to a structure nearer to the polar phase. It ended 0.23 Å rms from the pure polar phase, with 2 atoms over 0.7 Å from its sites, and 8% of the way to another variant of it."]}, "run_times": ["one phase's search with PET-MAD, and its r²SCAN+rVV10 relaxations in our DFT code, 20 runs (95 atoms): 331 to 2,879 s each on 8 vCPUs (AMD EPYC, Intel Xeon).", "tighter r²SCAN+rVV10 relaxations of the phases in our DFT code, 15 runs (95 atoms): 59 to 520 s each on 8 vCPUs (AMD EPYC, Intel Xeon).", "r²SCAN+rVV10 single points in our DFT code, with a search for lower electronic states and Bader charges (95 atoms): 994 s on 16 vCPUs (AMD EPYC).", "the phases, bands and saddle relaxed again in r²SCAN, in our DFT code, with steps from PET-MAD (95 atoms): 2,666 s on 8 vCPUs (AMD EPYC).", "tighter r²SCAN relaxations of the phases in our DFT code (95 atoms): 406 s on 8 vCPUs (Intel Xeon).", "r²SCAN single points in our DFT code, with a search for lower electronic states (95 atoms): 387 s on 16 vCPUs (AMD EPYC).", "the phases, bands and saddle relaxed again in PBEsol, in our DFT code, with steps from PET-MAD (95 atoms): 3,615 s on 8 vCPUs (AMD EPYC).", "tighter PBEsol relaxations of the phases in our DFT code (95 atoms): 548 s on 8 vCPUs (Intel Xeon).", "PBEsol single points in our DFT code, with a search for lower electronic states (95 atoms): 85 s on 16 vCPUs (AMD EPYC).", "the phases, bands and saddle relaxed again in LDA, in our DFT code, with steps from PET-MAD (95 atoms): 4,667 s on 8 vCPUs (AMD EPYC).", "tighter LDA relaxations of the phases in our DFT code (95 atoms): 112 s on 8 vCPUs (AMD EPYC).", "LDA single points in our DFT code, with a search for lower electronic states (95 atoms): 159 s on 16 vCPUs (AMD EPYC).", "HSE06 single points in our DFT code, with a search for lower electronic states (95 atoms): 86 s on one H200.", "r²SCAN+rVV10 single points in our DFT code, with a search for lower electronic states, 3 runs (95 atoms): 200 to 276 s each on 16 vCPUs (AMD EPYC, Intel Xeon).", "HSE06 single points in our DFT code, with a search for lower electronic states, 2 runs (95 atoms): 14 to 81 s each on one H100."]}